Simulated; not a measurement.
{"material": "amorphous Al₀.₉Ta₀.₁O₁.₆ on InGaSb₂", "family": "amorphous insulators on silicon, germanium and other cubic channels", "design": {"channel": "InGaSb2", "host": "Al", "guest": "Ta", "share": 0.1, "nitrogen": 0}, "what": "one periodic stack of amorphous Al₀.₉Ta₀.₁O₁.₆ and InGaSb₂(001), with two interfaces", "formula": "Al67Ga24In24Ta7O130Sb40", "method": "A stack is periodic, with two abrupt interfaces on InGaSb₂(001), and has no native oxide, interlayer, hydrogen or fixed charge. Both of the channel's faces end in Ga and In. The insulator has just enough extra anions to take the electrons of the faces' cut bonds. The channel is an unstrained, ordered cell of eight atoms, and not a random alloy. The insulator was melted and quenched between the faces by the learned potential PET-MAD, with every mass set to 25 u, under restraints that keep the channel whole, its back bonds free of anions, the anions apart and the film unpolarised. Then r²SCAN relaxed it for up to about eight steps at one k-point, with the channel's inner planes held, and lined up the two sides by the potentials at their atoms. The insulator's edges are medians over 6 cells of the glass alone, which PET-MAD quenched and r²SCAN relaxed. They are from PBE0 with 1/ε∞ of exact exchange, in one snapshot of PET-MAD's zero-point and 300 K vibrations. The channel's edges are HSE06's at r²SCAN's lattice, with the valence edge raised as spin–orbit coupling raises r²SCAN's. The code is our DFT code, but for the channel's lattice and spin–orbit shift and the glass's ε∞, which are VASP's.", "check_against_measurements": {"summary": "This method failed its check, against internal photoemission from one group on 12 channels and photoemission from seven groups on silicon. Between channels, a change in the insulator's conduction edge over the channel's valence edge was 0.68 eV off (root mean square), where 0.5 was allowed and predicting no change gives 0.70. A change of insulator was 0.69 eV off for electrons, against 0.64, and 0.87 for holes, against 0.92. Without silica, both were about twice as far off as predicting no change. Against internal photoemission, the conduction edges of insulators other than silica lay 0.5 eV too low on silicon, on average, and 0.5 eV too high on germanium. Barriers for holes were 0.7 eV too high on average, and Al₂O₃'s and HfO₂'s on silicon 0.9 to 2.3 eV too high. Nine of the alloy channels weren't compared, SiGe among them. The channel's gap, which the barrier for electrons subtracts, is unchecked, as are the density, the permittivity and the bonds.", "properties": {}}, "caveats": ["The potential feels no long-range field, and it sets where the ions near the interface end up, and so the interface's dipole. Melting eight pairs again in r²SCAN moved their mean barriers by up to 0.7 eV, and the standard errors leave that out.", "A stack has a gap if r²SCAN gives it over 0.3 eV at its one k-point. The others are averaged in, and the mean is unsound if they are the majority.", "By our own rule, a cell is partly crystallised if its cations' strongest Bragg peak is over half a perfect crystal's. Glassy ones have 0.15 to 0.4 of it, and some lie between.", "The hybrid's gaps of these glasses can miss those of real films by about 2 eV either way. Silica's is 9.9 eV against a measured 8.9 (Afanas'ev and Stesmans, 2000)."], "caution": "Some of these results are doubtful; see the notes after them.", "this_stack": {"electron_barrier_ev": 3.1, "hole_barrier_ev": 3.934, "r2scan_gap_at_one_k_point_ev": 0.928}, "mean_of_all_stacks": {"electron_barrier_ev": 3.207, "hole_barrier_ev": 3.828, "percent_with_a_gap": 100.0}, "partly_crystallised": false, "strongest_bragg_peak_of_the_cations": 0.146, "mean_atom_of_the_channel_faces": {"bonds_to_insulator_anions": 2.25, "bonds_to_insulator_cations": 0.312, "bonds_along_the_face": 0.0, "share_with_under_four_bonds": 0.062}, "largest_force_left_ev_angstrom": 0.085, "quench_ps": 13.8, "structure_from_learned_potential": {"lattice_angstrom": [[12.697, 0.0, 0.0], [0.0, 12.697, 0.0], [0.0, 0.0, 33.138]], "sites_fractional": [["Ga", 0.998, 0.9755, 0.4787], ["In", 0.211, 0.2063, 0.4793], ["Ga", 0.9902, 0.4398, 0.4761], ["In", 0.2676, 0.7786, 0.4872], ["Ga", 0.5454, 0.0303, 0.4652], ["In", 0.7623, 0.2612, 0.4779], ["Ga", 0.5515, 0.5242, 0.4678], ["In", 0.7642, 0.764, 0.4749], ["Sb", 0.1263, 0.3591, 0.4268], ["Sb", 0.3822, 0.127, 0.432], ["Sb", 0.1215, 0.8621, 0.4314], ["Sb", 0.3898, 0.634, 0.4374], ["Sb", 0.6241, 0.3679, 0.4263], ["Sb", 0.8927, 0.1239, 0.4334], ["Sb", 0.6224, 0.8697, 0.4244], ["Sb", 0.8958, 0.6158, 0.4362], ["Ga", 0.996, 0.2438, 0.3819], ["In", 0.2492, 0.9982, 0.3845], ["Ga", 0.9987, 0.7442, 0.3843], ["In", 0.2589, 0.5081, 0.385], ["Ga", 0.4953, 0.249, 0.3824], ["In", 0.7577, 0.0078, 0.3838], ["Ga", 0.4973, 0.7486, 0.382], ["In", 0.7569, 0.5065, 0.3839], ["Sb", 0.1164, 0.125, 0.3353], ["Sb", 0.3836, 0.375, 0.3353], ["Sb", 0.1164, 0.625, 0.3353], ["Sb", 0.3836, 0.875, 0.3353], ["Sb", 0.6164, 0.125, 0.3353], ["Sb", 0.8836, 0.375, 0.3353], ["Sb", 0.6164, 0.625, 0.3353], ["Sb", 0.8836, 0.875, 0.3353], ["Ga", 0.0, 0.0, 0.2874], ["In", 0.25, 0.25, 0.2874], ["Ga", 0.0, 0.5, 0.2874], ["In", 0.25, 0.75, 0.2874], ["Ga", 0.5, 0.0, 0.2874], ["In", 0.75, 0.25, 0.2874], ["Ga", 0.5, 0.5, 0.2874], ["In", 0.75, 0.75, 0.2874], ["Sb", 0.1164, 0.375, 0.2395], ["Sb", 0.3836, 0.125, 0.2395], ["Sb", 0.1164, 0.875, 0.2395], ["Sb", 0.3836, 0.625, 0.2395], ["Sb", 0.6164, 0.375, 0.2395], ["Sb", 0.8836, 0.125, 0.2395], ["Sb", 0.6164, 0.875, 0.2395], ["Sb", 0.8836, 0.625, 0.2395], ["Ga", 0.0, 0.25, 0.1916], ["In", 0.25, 0.0, 0.1916], ["Ga", 0.0, 0.75, 0.1916], ["In", 0.25, 0.5, 0.1916], ["Ga", 0.5, 0.25, 0.1916], ["In", 0.75, 0.0, 0.1916], ["Ga", 0.5, 0.75, 0.1916], ["In", 0.75, 0.5, 0.1916], ["Sb", 0.1164, 0.125, 0.1437], ["Sb", 0.3836, 0.375, 0.1437], ["Sb", 0.1164, 0.625, 0.1437], ["Sb", 0.3836, 0.875, 0.1437], ["Sb", 0.6164, 0.125, 0.1437], ["Sb", 0.8836, 0.375, 0.1437], ["Sb", 0.6164, 0.625, 0.1437], ["Sb", 0.8836, 0.875, 0.1437], ["Ga", 0.9992, 0.0041, 0.0992], ["In", 0.236, 0.266, 0.0948], ["Ga", 0.9976, 0.4967, 0.0946], ["In", 0.249, 0.7527, 0.0964], ["Ga", 0.4945, 0.0055, 0.0972], ["In", 0.7476, 0.2561, 0.0955], ["Ga", 0.4929, 0.5116, 0.0945], ["In", 0.7445, 0.752, 0.0954], ["Sb", 0.101, 0.3743, 0.0397], ["Sb", 0.3691, 0.1273, 0.054], ["Sb", 0.1039, 0.8757, 0.0531], ["Sb", 0.3758, 0.6394, 0.0436], ["Sb", 0.6113, 0.382, 0.05], ["Sb", 0.9, 0.1334, 0.0505], ["Sb", 0.6105, 0.8838, 0.0491], ["Sb", 0.8694, 0.6146, 0.0496], ["Ga", 0.0356, 0.1883, 0.9913], ["In", 0.2433, 0.9915, 0.0068], ["Ga", 0.9802, 0.7514, 0.0089], ["In", 0.1921, 0.553, 0.0026], ["Ga", 0.5035, 0.2362, 0.0111], ["In", 0.7745, 0.9912, 0.0113], ["Ga", 0.4679, 0.7979, 0.9996], ["In", 0.7531, 0.4768, 0.9967], ["Al", 0.7313, 0.2249, 0.7381], ["O", 0.3965, 0.8848, 0.8925], ["Al", 0.9189, 0.8974, 0.6509], ["Al", 0.5956, 0.6248, 0.9392], ["O", 0.1971, 0.7601, 0.703], ["O", 0.8775, 0.97, 0.6072], ["O", 0.9809, 0.381, 0.8962], ["O", 0.1581, 0.1526, 0.7857], ["Al", 0.9272, 0.171, 0.7913], ["Al", 0.9601, 0.238, 0.6985], ["Al", 0.2384, 0.0264, 0.618], ["Al", 0.2501, 0.2131, 0.5806], ["O", 0.7664, 0.0334, 0.5463], ["O", 0.0831, 0.5571, 0.6589], ["O", 0.6221, 0.758, 0.6509], ["O", 0.1418, 0.1562, 0.6977], ["O", 0.4719, 0.1448, 0.6509], ["O", 0.1112, 0.9946, 0.6324], ["O", 0.8122, 0.8506, 0.8287], ["O", 0.8996, 0.5712, 0.8864], ["O", 0.0191, 0.6161, 0.5817], ["Al", 0.729, 0.1945, 0.6608], ["Al", 0.8853, 0.6466, 0.5922], ["O", 0.9411, 0.6452, 0.8037], ["Al", 0.8388, 0.6461, 0.9233], ["O", 0.6958, 0.0516, 0.6551], ["O", 0.7933, 0.8648, 0.6746], ["O", 0.1037, 0.8458, 0.9196], ["O", 0.216, 0.4996, 0.575], ["O", 0.482, 0.121, 0.7969], ["O", 0.952, 0.1806, 0.9445], ["O", 0.7134, 0.8172, 0.5303], ["O", 0.4101, 0.7639, 0.6489], ["O", 0.671, 0.3518, 0.7568], ["O", 0.3926, 0.2301, 0.587], ["Al", 0.6165, 0.0864, 0.948], ["O", 0.0505, 0.4771, 0.8374], ["Al", 0.5311, 0.8503, 0.91], ["O", 0.9588, 0.99, 0.6915], ["Al", 0.0845, 0.6972, 0.6706], ["O", 0.8642, 0.3909, 0.498], ["Al", 0.3852, 0.2525, 0.6427], ["O", 0.2522, 0.9826, 0.9288], ["O", 0.7506, 0.0476, 0.9502], ["Al", 0.058, 0.0683, 0.6692], ["Al", 0.7323, 0.3023, 0.5849], ["O", 0.162, 0.6508, 0.7934], ["Al", 0.1221, 0.7495, 0.8338], ["O", 0.404, 0.0074, 0.5881], ["Ta", 0.5184, 0.659, 0.663], ["O", 0.5829, 0.7315, 0.8014], ["Al", 0.2343, 0.1261, 0.9284], ["Al", 0.6953, 0.1877, 0.8757], ["O", 0.8221, 0.249, 0.6968], ["Ta", 0.3713, 0.4186, 0.8486], ["Ta", 0.0106, 0.4944, 0.7025], ["Al", 0.2763, 0.7926, 0.6606], ["O", 0.0366, 0.6511, 0.7217], ["Al", 0.8575, 0.5649, 0.8346], ["O", 0.8298, 0.6245, 0.6377], ["O", 0.8265, 0.5508, 0.5574], ["Al", 0.6556, 0.9726, 0.7497], ["O", 0.6099, 0.8424, 0.8669], ["O", 0.761, 0.0551, 0.7387], ["O", 0.8952, 0.0347, 0.798], ["Al", 0.8984, 0.3097, 0.9293], ["Al", 0.1473, 0.385, 0.561], ["O", 0.2214, 0.2871, 0.5347], ["O", 0.4973, 0.8376, 0.5768], ["O", 0.7437, 0.6645, 0.7208], ["Al", 0.4358, 0.446, 0.9533], ["Al", 0.0377, 0.5242, 0.8886], ["O", 0.1096, 0.698, 0.988], ["O", 0.881, 0.8594, 0.7524], ["O", 0.0489, 0.4665, 0.7564], ["O", 0.8522, 0.4235, 0.8235], ["O", 0.3774, 0.1345, 0.93], ["O", 0.6515, 0.1253, 0.4774], ["O", 0.6313, 0.5301, 0.6643], ["Al", 0.3603, 0.3443, 0.7619], ["O", 0.4482, 0.5371, 0.8315], ["O", 0.204, 0.7074, 0.538], ["Al", 0.2438, 0.8424, 0.9085], ["O", 0.5368, 0.9455, 0.6559], ["Ta", 0.5919, 0.582, 0.8317], ["Al", 0.4434, 0.9337, 0.5434], ["O", 0.2525, 0.7098, 0.9257], ["O", 0.9899, 0.1837, 0.6497], ["O", 0.1939, 0.7147, 0.629], ["O", 0.0006, 0.8208, 0.8492], ["O", 0.3208, 0.2384, 0.7362], ["O", 0.2318, 0.8301, 0.8527], ["Al", 0.6192, 0.6928, 0.7493], ["Al", 0.631, 0.7901, 0.573], ["O", 0.5408, 0.7565, 0.9495], ["Al", 0.7314, 0.3505, 0.8073], ["Al", 0.8756, 0.846, 0.9391], ["O", 0.3809, 0.9063, 0.9792], ["Al", 0.4394, 0.8927, 0.6242], ["O", 0.6456, 0.2513, 0.8341], ["O", 0.8056, 0.233, 0.9018], ["O", 0.3124, 0.5089, 0.9574], ["O", 0.8718, 0.3436, 0.5864], ["O", 0.7821, 0.7732, 0.9095], ["O", 0.1913, 0.2055, 0.8888], ["Al", 0.335, 0.9191, 0.8414], ["Al", 0.4794, 0.1218, 0.5975], ["O", 0.207, 0.0818, 0.5687], ["Al", 0.5646, 0.8639, 0.8161], ["O", 0.5352, 0.5301, 0.9676], ["O", 0.6274, 0.6555, 0.5815], ["O", 0.6315, 0.1893, 0.7027], ["O", 0.7072, 0.2443, 0.5372], ["O", 0.9969, 0.9625, 0.5377], ["Al", 0.5616, 0.0738, 0.6814], ["Al", 0.3964, 0.992, 0.9348], ["O", 0.0743, 0.8187, 0.7829], ["O", 0.5868, 0.1834, 0.9101], ["O", 0.6634, 0.8358, 0.7398], ["O", 0.0359, 0.4338, 0.5337], ["O", 0.6101, 0.1128, 0.5841], ["O", 0.9474, 0.7194, 0.9435], ["Al", 0.7416, 0.0417, 0.6014], ["O", 0.7663, 0.0656, 0.8684], ["O", 0.8718, 0.8613, 0.9909], ["O", 0.0988, 0.6568, 0.8761], ["Al", 0.668, 0.8901, 0.6508], ["O", 0.9946, 0.7866, 0.6542], ["O", 0.4475, 0.4015, 0.9031], ["O", 0.5372, 0.016, 0.5211], ["O", 0.3571, 0.8954, 0.5075], ["O", 0.7448, 0.6456, 0.8391], ["Al", 0.5099, 0.2332, 0.82], ["O", 0.8755, 0.8849, 0.4907], ["O", 0.8659, 0.4911, 0.6997], ["Ta", 0.851, 0.9021, 0.5503], ["O", 0.0038, 0.1775, 0.5621], ["Al", 0.1672, 0.2709, 0.6595], ["Ta", 0.1607, 0.6328, 0.582], ["O", 0.8576, 0.384, 0.969], ["O", 0.6561, 0.4535, 0.8344], ["O", 0.6431, 0.5634, 0.5047], ["Al", 0.2318, 0.1368, 0.7403], ["Al", 0.6525, 0.1082, 0.5315], ["O", 0.5105, 0.6797, 0.7169], ["O", 0.7324, 0.5985, 0.9509], ["O", 0.6001, 0.5568, 0.7698], ["Al", 0.7894, 0.7969, 0.7199], ["O", 0.5389, 0.9775, 0.9322], ["O", 0.6809, 0.3065, 0.6356], ["Al", 0.9723, 0.3622, 0.8432], ["O", 0.0015, 0.2337, 0.829], ["O", 0.6952, 0.899, 0.5986], ["O", 0.4508, 0.3085, 0.9665], ["Al", 0.4284, 0.0281, 0.7661], ["O", 0.9178, 0.9604, 0.9136], ["Al", 0.4568, 0.2535, 0.9131], ["O", 0.4789, 0.3638, 0.6468], ["Al", 0.8955, 0.0091, 0.7401], ["Al", 0.5554, 0.4296, 0.7562], ["Al", 0.9309, 0.2161, 0.6014], ["O", 0.1118, 0.5484, 0.9345], ["O", 0.4055, 0.5602, 0.6548], ["O", 0.8833, 0.7735, 0.5728], ["Al", 0.0952, 0.7035, 0.9318], ["O", 0.2676, 0.4923, 0.8753], ["O", 0.5342, 0.0128, 0.7305], ["Ta", 0.1589, 0.129, 0.8408], ["O", 0.7997, 0.173, 0.611], ["O", 0.3047, 0.0221, 0.7463], ["O", 0.437, 0.9112, 0.8056], ["O", 0.1509, 0.3051, 0.6056], ["Al", 0.0787, 0.0742, 0.5466], ["O", 0.4816, 0.3502, 0.7924], ["O", 0.6536, 0.9671, 0.8032], ["Al", 0.7833, 0.9874, 0.8245], ["O", 0.1645, 0.132, 0.975], ["O", 0.807, 0.2393, 0.7855], ["O", 0.2781, 0.0428, 0.8432], ["O", 0.0645, 0.0327, 0.8609], ["Al", 0.0274, 0.9174, 0.8841], ["O", 0.5813, 0.6294, 0.8865], ["O", 0.1086, 0.0853, 0.4939], ["Al", 0.6014, 0.4172, 0.6324], ["Al", 0.8525, 0.0924, 0.9166], ["Al", 0.9373, 0.8052, 0.7999], ["Al", 0.7665, 0.5762, 0.6784], ["Al", 0.6816, 0.5516, 0.5556], ["Al", 0.129, 0.7302, 0.7487], ["Al", 0.2466, 0.5714, 0.917], ["O", 0.2624, 0.1634, 0.6359], ["Al", 0.0578, 0.5587, 0.7945], ["O", 0.3036, 0.9188, 0.6416], ["O", 0.2859, 0.3836, 0.8041], ["Al", 0.7339, 0.7736, 0.8598], ["O", 0.5913, 0.1313, 0.9954], ["O", 0.6519, 0.4317, 0.5815], ["O", 0.0502, 0.3468, 0.6884], ["O", 0.4328, 0.4311, 0.7274], ["O", 0.9617, 0.1487, 0.7406], ["Al", 0.3898, 0.4387, 0.6759], ["O", 0.4191, 0.2614, 0.8593], ["O", 0.2893, 0.3448, 0.6665], ["Al", 0.8992, 0.4335, 0.5478]]}, "structure_after_r2scan": {"lattice_angstrom": [[12.697, 0.0, 0.0], [0.0, 12.697, 0.0], [0.0, 0.0, 33.138]], "sites_fractional": [["Ga", 0.9889, 0.9708, 0.4796], ["In", 0.2052, 0.201, 0.4787], ["Ga", 0.9847, 0.4419, 0.4747], ["In", 0.2638, 0.7766, 0.4862], ["Ga", 0.5407, 0.0306, 0.4644], ["In", 0.7586, 0.2617, 0.4766], ["Ga", 0.5462, 0.5268, 0.468], ["In", 0.7541, 0.7516, 0.4788], ["Sb", 0.1205, 0.3548, 0.4269], ["Sb", 0.3786, 0.1269, 0.4319], ["Sb", 0.1153, 0.8607, 0.4319], ["Sb", 0.3858, 0.6343, 0.4366], ["Sb", 0.6182, 0.3693, 0.4268], ["Sb", 0.8888, 0.1217, 0.4339], ["Sb", 0.6197, 0.8652, 0.427], ["Sb", 0.8928, 0.6162, 0.4367], ["Ga", 0.9925, 0.24, 0.3815], ["In", 0.2462, 0.9951, 0.3851], ["Ga", 0.9967, 0.7427, 0.3839], ["In", 0.2549, 0.5035, 0.3858], ["Ga", 0.4925, 0.2474, 0.382], ["In", 0.7539, 0.0033, 0.3845], ["Ga", 0.4967, 0.7479, 0.3819], ["In", 0.7551, 0.5049, 0.3842], ["Sb", 0.1164, 0.125, 0.3353], ["Sb", 0.3836, 0.375, 0.3353], ["Sb", 0.1164, 0.625, 0.3353], ["Sb", 0.3836, 0.875, 0.3353], ["Sb", 0.6164, 0.125, 0.3353], ["Sb", 0.8836, 0.375, 0.3353], ["Sb", 0.6164, 0.625, 0.3353], ["Sb", 0.8836, 0.875, 0.3353], ["Ga", 0.0, 0.0, 0.2874], ["In", 0.25, 0.25, 0.2874], ["Ga", 0.0, 0.5, 0.2874], ["In", 0.25, 0.75, 0.2874], ["Ga", 0.5, 0.0, 0.2874], ["In", 0.75, 0.25, 0.2874], ["Ga", 0.5, 0.5, 0.2874], ["In", 0.75, 0.75, 0.2874], ["Sb", 0.1164, 0.375, 0.2395], ["Sb", 0.3836, 0.125, 0.2395], ["Sb", 0.1164, 0.875, 0.2395], ["Sb", 0.3836, 0.625, 0.2395], ["Sb", 0.6164, 0.375, 0.2395], ["Sb", 0.8836, 0.125, 0.2395], ["Sb", 0.6164, 0.875, 0.2395], ["Sb", 0.8836, 0.625, 0.2395], ["Ga", 0.0, 0.25, 0.1916], ["In", 0.25, 0.0, 0.1916], ["Ga", 0.0, 0.75, 0.1916], ["In", 0.25, 0.5, 0.1916], ["Ga", 0.5, 0.25, 0.1916], ["In", 0.75, 0.0, 0.1916], ["Ga", 0.5, 0.75, 0.1916], ["In", 0.75, 0.5, 0.1916], ["Sb", 0.1164, 0.125, 0.1437], ["Sb", 0.3836, 0.375, 0.1437], ["Sb", 0.1164, 0.625, 0.1437], ["Sb", 0.3836, 0.875, 0.1437], ["Sb", 0.6164, 0.125, 0.1437], ["Sb", 0.8836, 0.375, 0.1437], ["Sb", 0.6164, 0.625, 0.1437], ["Sb", 0.8836, 0.875, 0.1437], ["Ga", 0.0001, 0.0036, 0.0986], ["In", 0.239, 0.2622, 0.094], ["Ga", 0.998, 0.4951, 0.0937], ["In", 0.2512, 0.7512, 0.0959], ["Ga", 0.4975, 0.0029, 0.0968], ["In", 0.7493, 0.2549, 0.0952], ["Ga", 0.4948, 0.5092, 0.0943], ["In", 0.7475, 0.7485, 0.0948], ["Sb", 0.1052, 0.3721, 0.0378], ["Sb", 0.3725, 0.1234, 0.0523], ["Sb", 0.1073, 0.8763, 0.0519], ["Sb", 0.3803, 0.6389, 0.0423], ["Sb", 0.6132, 0.38, 0.0486], ["Sb", 0.9038, 0.1336, 0.0487], ["Sb", 0.6154, 0.882, 0.0477], ["Sb", 0.8719, 0.6122, 0.0474], ["Ga", 0.0426, 0.1881, 0.9895], ["In", 0.2482, 0.9885, 0.0046], ["Ga", 0.9877, 0.7488, 0.0077], ["In", 0.2006, 0.5505, 0.001], ["Ga", 0.5077, 0.232, 0.0093], ["In", 0.7809, 0.9876, 0.0101], ["Ga", 0.4749, 0.7953, 0.9974], ["In", 0.7525, 0.4755, 0.9945], ["Al", 0.7366, 0.2213, 0.7368], ["O", 0.4034, 0.8807, 0.8902], ["Al", 0.9221, 0.8954, 0.6493], ["Al", 0.6002, 0.6213, 0.9362], ["O", 0.2033, 0.754, 0.7013], ["O", 0.8805, 0.972, 0.6065], ["O", 0.9875, 0.3781, 0.895], ["O", 0.1657, 0.1512, 0.7833], ["Al", 0.9329, 0.1677, 0.7898], ["Al", 0.9652, 0.2351, 0.6972], ["Al", 0.2443, 0.0243, 0.6156], ["Al", 0.2506, 0.2128, 0.5788], ["O", 0.7659, 0.031, 0.5441], ["O", 0.0847, 0.5551, 0.6564], ["O", 0.626, 0.7661, 0.6397], ["O", 0.1457, 0.1535, 0.6956], ["O", 0.4733, 0.1434, 0.6496], ["O", 0.1154, 0.9944, 0.6292], ["O", 0.8194, 0.8467, 0.8266], ["O", 0.9057, 0.5688, 0.8846], ["O", 0.0144, 0.6071, 0.5795], ["Al", 0.7329, 0.1916, 0.6599], ["Al", 0.8842, 0.6426, 0.5917], ["O", 0.9465, 0.6416, 0.8021], ["Al", 0.8453, 0.6435, 0.9218], ["O", 0.6986, 0.0503, 0.6536], ["O", 0.7963, 0.8626, 0.6725], ["O", 0.1108, 0.842, 0.9175], ["O", 0.2133, 0.4976, 0.5719], ["O", 0.4863, 0.1154, 0.7959], ["O", 0.9571, 0.1782, 0.9433], ["O", 0.7114, 0.7933, 0.5365], ["O", 0.4134, 0.7591, 0.6454], ["O", 0.6777, 0.3494, 0.7544], ["O", 0.3936, 0.2292, 0.5855], ["Al", 0.6232, 0.0821, 0.9462], ["O", 0.0556, 0.4733, 0.8357], ["Al", 0.5377, 0.8464, 0.9075], ["O", 0.9636, 0.988, 0.6894], ["Al", 0.0885, 0.6947, 0.669], ["O", 0.8575, 0.3947, 0.4966], ["Al", 0.386, 0.2508, 0.6415], ["O", 0.2593, 0.9789, 0.9266], ["O", 0.7579, 0.0453, 0.9486], ["Al", 0.0622, 0.0663, 0.6665], ["Al", 0.7325, 0.2978, 0.5836], ["O", 0.167, 0.6471, 0.7916], ["Al", 0.1281, 0.7457, 0.8321], ["O", 0.4019, 0.007, 0.5879], ["Ta", 0.5276, 0.6532, 0.6519], ["O", 0.5859, 0.7268, 0.7974], ["Al", 0.2418, 0.1228, 0.9265], ["Al", 0.7023, 0.1834, 0.8735], ["O", 0.8269, 0.2449, 0.6953], ["Ta", 0.3765, 0.4135, 0.8469], ["Ta", 0.0154, 0.4916, 0.7009], ["Al", 0.2804, 0.7873, 0.6584], ["O", 0.0418, 0.6474, 0.7199], ["Al", 0.8623, 0.562, 0.8332], ["O", 0.8296, 0.6209, 0.6371], ["O", 0.8169, 0.5514, 0.5573], ["Al", 0.6614, 0.9697, 0.7477], ["O", 0.6158, 0.8362, 0.8641], ["O", 0.7665, 0.0523, 0.7365], ["O", 0.9001, 0.0314, 0.796], ["Al", 0.9029, 0.3066, 0.9275], ["Al", 0.1435, 0.3822, 0.5591], ["O", 0.22, 0.2858, 0.5331], ["O", 0.4991, 0.839, 0.577], ["O", 0.751, 0.6613, 0.719], ["Al", 0.4427, 0.4413, 0.9511], ["Al", 0.044, 0.5211, 0.8869], ["O", 0.1154, 0.6931, 0.9861], ["O", 0.8866, 0.8564, 0.7504], ["O", 0.0546, 0.4638, 0.7545], ["O", 0.857, 0.4202, 0.8225], ["O", 0.3849, 0.1302, 0.9277], ["O", 0.6495, 0.123, 0.4759], ["O", 0.6386, 0.5232, 0.6623], ["Al", 0.3665, 0.339, 0.7595], ["O", 0.4527, 0.5312, 0.8285], ["O", 0.1944, 0.7047, 0.5363], ["Al", 0.2506, 0.8382, 0.9067], ["O", 0.539, 0.946, 0.655], ["Ta", 0.5958, 0.5801, 0.8285], ["Al", 0.4433, 0.9316, 0.5432], ["O", 0.2591, 0.7052, 0.9237], ["O", 0.9928, 0.182, 0.6478], ["O", 0.1953, 0.7117, 0.627], ["O", 0.008, 0.8184, 0.8471], ["O", 0.3278, 0.2344, 0.7326], ["O", 0.2383, 0.8263, 0.8507], ["Al", 0.6228, 0.6882, 0.7449], ["Al", 0.6284, 0.781, 0.581], ["O", 0.5461, 0.7525, 0.947], ["Al", 0.7375, 0.3475, 0.805], ["Al", 0.883, 0.8437, 0.9373], ["O", 0.3871, 0.903, 0.9773], ["Al", 0.441, 0.8916, 0.6241], ["O", 0.6522, 0.248, 0.8319], ["O", 0.8146, 0.2287, 0.8982], ["O", 0.319, 0.5036, 0.9553], ["O", 0.8711, 0.3426, 0.5847], ["O", 0.7899, 0.771, 0.9074], ["O", 0.2005, 0.2016, 0.8863], ["Al", 0.3421, 0.9144, 0.8394], ["Al", 0.4801, 0.121, 0.5961], ["O", 0.2089, 0.081, 0.5665], ["Al", 0.5705, 0.8587, 0.8134], ["O", 0.5427, 0.5252, 0.9649], ["O", 0.5999, 0.639, 0.5867], ["O", 0.6355, 0.1868, 0.7017], ["O", 0.7065, 0.2414, 0.5359], ["O", 0.9928, 0.9583, 0.5376], ["Al", 0.5623, 0.074, 0.6806], ["Al", 0.4037, 0.9883, 0.9331], ["O", 0.0797, 0.8157, 0.7806], ["O", 0.5946, 0.1795, 0.9081], ["O", 0.668, 0.8332, 0.7366], ["O", 0.031, 0.4304, 0.532], ["O", 0.6112, 0.1119, 0.583], ["O", 0.9541, 0.7167, 0.9417], ["Al", 0.7435, 0.0437, 0.5993], ["O", 0.7711, 0.0603, 0.8665], ["O", 0.8789, 0.8597, 0.989], ["O", 0.1044, 0.6533, 0.8741], ["Al", 0.6726, 0.8968, 0.6493], ["O", 0.9984, 0.7853, 0.6537], ["O", 0.4544, 0.398, 0.9007], ["O", 0.5332, 0.0176, 0.5205], ["O", 0.3549, 0.8897, 0.5086], ["O", 0.7491, 0.6426, 0.837], ["Al", 0.5168, 0.2288, 0.8179], ["O", 0.865, 0.8773, 0.4927], ["O", 0.8706, 0.4845, 0.6983], ["Ta", 0.8458, 0.8965, 0.552], ["O", 0.0052, 0.1755, 0.5604], ["Al", 0.1698, 0.2696, 0.6578], ["Ta", 0.1561, 0.6289, 0.5805], ["O", 0.8538, 0.3819, 0.9653], ["O", 0.6599, 0.4515, 0.8298], ["O", 0.6342, 0.5703, 0.506], ["Al", 0.2376, 0.1337, 0.7377], ["Al", 0.6517, 0.106, 0.53], ["O", 0.5308, 0.6768, 0.7061], ["O", 0.7366, 0.5964, 0.948], ["O", 0.6016, 0.5542, 0.7659], ["Al", 0.795, 0.7941, 0.7179], ["O", 0.5462, 0.9731, 0.9298], ["O", 0.6835, 0.3018, 0.6345], ["Al", 0.9775, 0.3586, 0.8421], ["O", 0.0074, 0.2312, 0.827], ["O", 0.7012, 0.9035, 0.5965], ["O", 0.4578, 0.3042, 0.964], ["Al", 0.4331, 0.0235, 0.7647], ["O", 0.9255, 0.958, 0.9114], ["Al", 0.4644, 0.2489, 0.9112], ["O", 0.4818, 0.359, 0.6459], ["Al", 0.9012, 0.0067, 0.7383], ["Al", 0.5607, 0.4256, 0.7534], ["Al", 0.9331, 0.2158, 0.5998], ["O", 0.1187, 0.5447, 0.9325], ["O", 0.4139, 0.5553, 0.6497], ["O", 0.8876, 0.7722, 0.5759], ["Al", 0.1017, 0.6996, 0.9301], ["O", 0.2726, 0.4874, 0.8733], ["O", 0.5393, 0.0106, 0.7292], ["Ta", 0.1678, 0.1256, 0.8383], ["O", 0.8023, 0.172, 0.6093], ["O", 0.3107, 0.0192, 0.7436], ["O", 0.4426, 0.9058, 0.803], ["O", 0.1512, 0.3042, 0.6041], ["Al", 0.0778, 0.0688, 0.5463], ["O", 0.4886, 0.3432, 0.7888], ["O", 0.6602, 0.9618, 0.801], ["Al", 0.7893, 0.983, 0.8228], ["O", 0.1702, 0.1289, 0.9725], ["O", 0.8131, 0.2363, 0.7836], ["O", 0.286, 0.0384, 0.84], ["O", 0.0734, 0.0287, 0.8581], ["Al", 0.0352, 0.9147, 0.882], ["O", 0.5829, 0.6244, 0.8836], ["O", 0.1052, 0.0789, 0.4933], ["Al", 0.6039, 0.4111, 0.6316], ["Al", 0.8597, 0.0893, 0.9149], ["Al", 0.9436, 0.8025, 0.798], ["Al", 0.7708, 0.5689, 0.678], ["Al", 0.671, 0.5485, 0.5567], ["Al", 0.1344, 0.7264, 0.747], ["Al", 0.2534, 0.5666, 0.9152], ["O", 0.2643, 0.1626, 0.634], ["Al", 0.0629, 0.555, 0.793], ["O", 0.3055, 0.9156, 0.6411], ["O", 0.2925, 0.3758, 0.8021], ["Al", 0.7416, 0.7704, 0.858], ["O", 0.5939, 0.1268, 0.9932], ["O", 0.6492, 0.4245, 0.5801], ["O", 0.0554, 0.3438, 0.6866], ["O", 0.4359, 0.4298, 0.7253], ["O", 0.9672, 0.146, 0.739], ["Al", 0.3937, 0.4373, 0.6739], ["O", 0.4267, 0.2568, 0.8572], ["O", 0.291, 0.3457, 0.6643], ["Al", 0.894, 0.4351, 0.5465]]}, "definitions": "The barrier for holes is the channel's valence edge less the insulator's, and that for electrons is the insulator's conduction edge less the channel's. By our own rule, the glass's valence edge passes over one filled level for every 20 anions, which in oxides usually puts it 0.2 to 0.7 eV under the highest, and with nitrogen can put it further. Its conduction edge passes over up to as many empty levels that are spread over fewer than ten atoms.", "notes_on_the_results": {"caveats": ["The channel has next to no gap in this calculation, and any that the real one has would lower the barrier for electrons."]}, "run_times": ["r²SCAN and HSE06 on the channel's crystal in our DFT code (8 atoms): 296 s on 16 vCPUs (Intel Xeon).", "melt, quench and vibrations of the glass with PET-MAD, 6 runs (120 atoms): 1,662 to 2,682 s each on 4 vCPUs (AMD EPYC).", "r²SCAN relaxation of the glass in our DFT code, 6 runs (120 atoms): 97 to 299 s each on 16 vCPUs (AMD EPYC, Intel Xeon).", "levels of the glass in our DFT code, once with HSE06 and twice with dielectric-dependent PBE0, 6 runs (120 atoms): 149 to 371 s each on 16 vCPUs (AMD EPYC, Intel Xeon).", "melt and quench of the insulator on the channel with PET-MAD, 10 runs (292 atoms): 1,198 to 2,751 s each on 16 vCPUs (AMD EPYC).", "r²SCAN relaxation of the stack in our DFT code, 10 runs (292 atoms): 301 to 688 s each on 16 vCPUs (AMD EPYC, Intel Xeon)."]}